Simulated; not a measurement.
{"formula": "Ba2RuO2Se2", "space_group": "C2/m", "property": "electric field gradients and quadrupole couplings", "method": {"name": "r²SCAN", "program": "dft", "known_error": "In our tests on 74 crystals, none a known magnet or with a U, 83 quadrupole couplings lay typically 10% from the measured ones, but small ones can be far off, and in four salts with nearly degenerate d orbitals Fe's Mössbauer splittings were mostly 1.6 to 3 times too large."}, "notes": ["The gradients are for atoms at rest. Vzz is the tensor's principal value of largest size. A coupling is the size of eQVzz/h, for the isotope's tabulated quadrupole moment Q (Stone, IAEA, INDC(NDS)-0833, 2021).", "The gradients are those of the magnetic state, whose order, uneven filling of the orbitals or slight distortion can give a site a gradient or an asymmetry that the structure's symmetry forbids. Where it makes a site's atoms differ, the largest is given. An NQR line leaves out the hyperfine field of that order, which would split it.", "The remaining notes are on the crystal's structure and ground state.", "r²SCAN can choose the wrong magnetic order, or give one to a crystal that really has none."], "caution": "The crystal's structure or ground state is in some doubt; see the notes after the results.", "structure": {"cell": {"a": 12.358, "b": 4.033, "c": 7.229, "beta": 120.27}, "sites": [["Ba", "4i", 0.19, 0, 0.727], ["Ru", "2a", 0, 0, 0], ["O", "4i", 0.1737, 0, 0.0769], ["Se", "4i", 0.46, 0, 0.7372]], "relaxed_in": "r²SCAN", "starting_structure": "a calculated one from the Alexandria database"}, "values": {"sites": {"Ba": {"Vzz_1e21_V_per_m2": 4.23, "asymmetry": 0.8, "isotope": "137Ba", "quadrupole_coupling_size_MHz": 24.1, "highest_NQR_line_MHz": 13.3}, "Ru": {"Vzz_1e21_V_per_m2": -6.2, "asymmetry": 0.19, "isotope": "101Ru", "quadrupole_coupling_size_MHz": 69.0, "highest_NQR_line_MHz": 20.5}, "O": {"Vzz_1e21_V_per_m2": 4.16, "asymmetry": 0.28, "Vzz_axis": "towards a neighbouring Ru", "isotope": "17O", "quadrupole_coupling_size_MHz": 2.58, "highest_NQR_line_MHz": 0.761}, "Se": {"Vzz_1e21_V_per_m2": -22.1, "asymmetry": 0.33}}}, "ground_state": {"method": "r²SCAN", "program": "dft", "energy_above_hull_meV_per_atom": 57, "magnetic_order": "antiferromagnetic"}, "notes_on_the_results": {"notes": ["By Löwdin's projections, O's p orbital along the axis of Vzz holds 1.58 electrons, and the two across it 1.67 each on average. These counts move charge from anions to cations, so they compare only between sites with like neighbours, and to about 0.03 electron. In our tests an imbalance of under 0.2 electron followed the gradient poorly.", "The remaining notes are on the crystal's structure and ground state.", "Without a U, the gap in r²SCAN of a compound with moments on an open d shell can be several times too narrow.", "The ground state leaves out spin–orbit coupling, which is strong on Ru, and can change or remove the moments, and with them the order and any gap."]}, "run_times": {"this_property": ["r²SCAN single point with electric field gradients (14 atoms, 144 k-points, spin-polarised): 23 s on 16 vCPUs (AMD EPYC).", "r²SCAN single point (14 atoms, 144 k-points, spin-polarised): 32 s on 16 vCPUs (AMD EPYC).", "Together these used 15 vCPU-minutes."]}}